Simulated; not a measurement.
{"formula": "Tl2PbZrSe4", "space_group": "C2/c", "property": "spin–orbit splittings at the band edges", "method": {"name": "r²SCAN with spin–orbit coupling", "program": "dft", "known_error": "In our tests on 11 semiconductors with no atom heavier than tellurium, r²SCAN's split-off energies were typically 5% under the measured ones (in Carrier and Wei, arXiv:cond-mat/0403409), while its gaps are usually too narrow, and its spin splittings have had only one test against measurement (Sakano et al., arXiv:1205.3005)."}, "notes": ["The bands, and so the gap, were made self-consistent with spin–orbit coupling, with no atom moved.", "The crystal has an inversion, which with time reversal keeps every level twofold, so no band's spins are split.", "Coordinates of k are in the reciprocal axes of the conventional cell.", "The remaining notes are on the crystal's structure and ground state.", "Without spin–orbit coupling, the gap in r²SCAN+rVV10 of a compound of Pb, Bi or Po can be far wider than the real one, as it is in PbTe and Bi₂Te₃.", "With spin–orbit coupling a gap in r²SCAN+rVV10 is usually too narrow, so it needn't be nearer the real one than the gap without."], "caution": "Some of these results are doubtful; see the notes after them.", "values": {"r²SCAN_gap_without_the_coupling_eV": 0.91, "r²SCAN_gap_with_the_coupling_eV": 0.64, "valence_top_at": "zone-boundary point k = (1, 0, 0)", "conduction_bottom_at": "Γ", "valence_spin_splitting_meV": 0, "valence_spin_splitting_coefficient_α_eV_Å": 0, "conduction_spin_splitting_meV": 0, "conduction_spin_splitting_coefficient_α_eV_Å": 0}, "structure": {"cell": {"a": 15.899, "b": 8.495, "c": 7.043, "beta": 109.03}, "sites": [["Tl", "8f", 0.2482, 0.1259, 0.2304], ["Pb", "4e", 0, 0.8774, 0.25], ["Zr", "4e", 0, 0.3761, 0.25], ["Se", "8f", 0.1002, 0.3954, 0.0032], ["Se", "8f", 0.1091, 0.1554, 0.4685]], "relaxed_in": "r²SCAN+rVV10", "starting_structure": "a measured one from the Crystallography Open Database"}, "ground_state": {"method": "r²SCAN+rVV10", "program": "dft", "energy_above_hull_meV_per_atom": 0, "magnetic_order": "none"}, "notes_on_the_results": {"notes": ["In so narrow a gap the coupling may have inverted the bands, which this calculation doesn't check.", "Without the coupling, the conduction edge at Γ has three levels within 480 meV. With it, the second pair of levels there lies 553 meV higher than the first, and the third 701 meV higher. The closest fit to one threefold level has a split-off energy of 461 meV. That doesn't count as a value, since levels so far apart may be unrelated, and fit by chance.", "Without the coupling, the valence edge isn't a threefold level that lies clear of the other bands, so it gets no split-off energy."]}, "run_times": {"this_property": ["r²SCAN single point (16 atoms, 24 k-points): 27 s on 4 vCPUs (AMD EPYC).", "r²SCAN single point (16 atoms, 100 k-points): 21 s on 16 vCPUs (AMD EPYC).", "r²SCAN single point with band energies, 2 runs (16 atoms, 24 k-points): 7 s (bands at 27 k-points) and 28 s (bands at 77 k-points) on 16 vCPUs (AMD EPYC).", "r²SCAN+SOC single point with band energies (16 atoms, 24 k-points, with a search for the band edges): 7.7 min on 16 vCPUs (Intel Xeon).", "Together these used 2.3 vCPU-hours."]}}